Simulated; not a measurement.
{"material": "Fm-3m Pt(111) on P4/nmm InBi(102)", "family": "joints between two conductors", "design": {"substrate": "InBi", "film": "Pt", "fit": 1}, "method": "One abrupt interface between two stoichiometric slabs in vacuum, at 0 K, with the film strained to the substrate. Indices are on the axes of each space group's standard setting. Each crystal was relaxed beforehand in r²SCAN+rVV10 in VASP. The learned potential PET-MAD ranked its faces and endings, and with D3 chose the arrangement, and but for magnetic metals and some other magnets set the film's thinning and inner displacements and each slab's far face, which DFT holds as they are. r²SCAN+rVV10 in our DFT code (PAW, 480 eV, dipole correction) relaxed up to 6 Å on each side of the interface, and the same atoms of each slab alone, for up to three pairs of endings. The values are those of the pair with the highest work of separation less the cost of its two cuts, which is the potential's less what the bare slabs gain in DFT.", "check_against_measurements": {"summary": "The works were compared with published values for 30 pairs. The 6 pairs of solid elements, whose values rest on estimated surface energies, were 0.27 J/m² off (root mean square), but the 24 of a metal on a carbide, nitride or boride, mostly measured as liquid drops and then raised by 28% (the median by which the solid metals' calculated surface energies exceed their liquids' measured surface tensions), were 1.3 J/m² too high on average, and their differences hardly beat predicting none (1.15 against 1.26 J/m²). The work functions of 41 faces, nearly all of elements, were 0.31 eV off, and 0.11 eV too low on average. Works between other compounds, and the distance, are unchecked. About a fifth of the library was added after this comparison: most of its magnets, ordered alloys and semimetals, every crystal of over 24 atoms, and those with Pr, Nd or a noble gas.", "properties": {"work of separation": {"bar": "missed, with an error in a change of 1.18 J/m², against a bar of 0.45 and 1.44 for predicting no change", "least_change_taken_as_resolved": "1.45 J/m²"}, "contact potential": {"bar": "missed, with an error in a change of 0.41 eV, against a bar of 0.30 and 0.82 for predicting no change", "least_change_taken_as_resolved": "0.45 eV"}}}, "warnings": ["Nothing tests how far the two crystals would react in time, or whether this interface could be grown. Other faces, endings or oxygen contents can give very different values."], "caution": "Some of these results are doubtful; see the notes after them.", "substrate": {"formula": "InBi", "space_group": "P4/nmm", "lattice_lengths_A": [4.867, 4.867, 5.165], "face": "(102)", "cells_in_the_ending": 1, "outer_planes_before_relaxing": "Bi, In at 0.5 Å, In at 1.7 Å, Bi₂ at 2.2 Å (the cut goes through a plane of Bi₂, and leaves it partly filled, with Bi)", "on_the_relaxed_bare_face": "each element's outermost atom lies at a depth of 0.0 Å for Bi and 0.8 Å for In", "bare_work_function_eV": 4.22}, "film": {"formula": "Pt", "space_group": "Fm-3m", "lattice_lengths_A": [3.935, 3.935, 3.935], "face": "(111)", "cells_in_the_ending": 1, "outer_planes_before_relaxing": "Pt, Pt at 2.3 Å", "note": "The lattice lengths are the unstrained crystal's, and the bare levels the strained film's.", "bare_work_function_eV": 5.85}, "fit": "8 cells of Pt(111) on 1 of InBi(102), with [1-21] along [010], in 53.6 Å² and 72 atoms; the film is strained by +1.0% and −1.0% in the plane and +0.2% along its normal", "values": {"work_of_separation_J_per_m2": 2.31, "shortest_distance_across_A": 2.66, "contact_potential_eV": 1.63}, "standard_errors": {}, "definitions": {"work_of_separation_J_per_m2": "The energy to part the interface into two relaxed slabs, with the film still strained.", "shortest_distance_across_A": "The shortest distance between an atom of the substrate and one of the film.", "contact_potential_eV": "The film's work function less the substrate's, on the bare faces that join."}, "search": ["the learned potential PET-MAD, with D3's dispersion, relaxed 32 placings, and has a work of separation of 2.25 J/m² for this one", "InBi ends, before relaxing and in one cell of its face, in Bi, In at 0.5 Å, In at 1.7 Å, Bi₂ at 2.2 Å (the cut goes through a plane of Bi₂, and leaves it partly filled, with Bi)"], "other_endings": [], "bonding": "shortest distance across 2.66 Å (Pt–Bi, the film's atom first); contacts within 1.17 times their covalent radii and 0.7 Å of both atoms' shortest: Pt–Bi 11.2 per nm² at 2.66–2.93 Å, Pt–In 11.2 per nm² at 2.69–2.96 Å", "structure": {"cell_A": [[4.867, 0.0, 0.0], [0.0, 11.02, 0.0], [0.0, 0.0, 40.32]], "symbols": "Bi In In Bi Bi In In Bi Bi In In Bi Bi In In Bi Bi In In Bi Bi In In Bi Pt Pt Pt Pt Pt Pt Pt Pt Pt Pt Pt Pt Pt Pt Pt Pt Pt Pt Pt Pt Pt Pt Pt Pt Pt Pt Pt Pt Pt Pt Pt Pt Pt Pt Pt Pt Pt Pt Pt Pt Pt Pt Pt Pt Pt Pt Pt Pt", "substrate_atoms": 24, "positions_from_the_learned_potential_A": [[2.42, 1.46, 7.09], [2.43, 9.54, 7.71], [4.86, 0.65, 8.7], [4.86, 8.65, 9.17], [2.41, 5.75, 9.26], [2.44, 2.77, 9.84], [4.85, 4.87, 10.87], [0.01, 1.83, 11.49], [2.43, 9.98, 11.41], [2.43, 6.97, 12.03], [0.0, 9.14, 13.13], [0.0, 6.1, 13.67], [2.43, 3.31, 13.74], [2.43, 0.27, 14.27], [4.86, 2.49, 15.48], [4.86, 10.26, 15.99], [2.33, 8.01, 16.83], [2.4, 4.18, 16.85], [4.79, 6.01, 16.76], [0.41, 3.82, 19.66], [3.01, 1.25, 17.83], [2.33, 9.33, 19.53], [0.41, 0.67, 19.63], [4.72, 7.22, 19.7], [2.08, 3.48, 33.23], [2.9, 2.1, 30.94], [1.28, 4.85, 28.69], [2.1, 3.47, 26.44], [2.91, 2.11, 24.14], [1.32, 2.16, 21.76], [2.08, 6.23, 33.23], [2.9, 4.85, 30.94], [1.28, 7.61, 28.69], [2.11, 6.24, 26.46], [2.93, 4.87, 24.21], [1.36, 4.92, 21.9], [4.52, 4.85, 33.23], [0.47, 3.47, 30.94], [3.71, 6.23, 28.69], [4.54, 4.86, 26.46], [0.48, 3.48, 24.19], [3.7, 3.5, 21.85], [2.08, 8.99, 33.23], [2.9, 7.61, 30.94], [1.28, 10.36, 28.69], [2.11, 9.0, 26.43], [2.94, 7.64, 24.18], [1.43, 7.64, 21.83], [4.52, 7.61, 33.23], [0.47, 6.23, 30.94], [3.71, 8.98, 28.69], [4.55, 7.63, 26.45], [0.52, 6.26, 24.21], [3.75, 6.2, 21.94], [2.08, 0.72, 33.23], [2.9, 10.36, 30.94], [1.28, 2.1, 28.69], [2.09, 0.72, 26.42], [2.94, 10.37, 24.12], [1.33, 10.4, 21.79], [4.52, 10.36, 33.23], [0.47, 8.98, 30.94], [3.71, 0.72, 28.69], [4.53, 10.37, 26.42], [0.5, 9.01, 24.13], [3.82, 9.02, 21.74], [4.52, 2.1, 33.23], [0.47, 0.72, 30.94], [3.71, 3.47, 28.69], [4.53, 2.09, 26.43], [0.5, 0.74, 24.13], [3.72, 0.77, 21.85]], "relaxed_positions_A": [[2.42, 1.46, 7.09], [2.43, 9.54, 7.71], [4.86, 0.65, 8.7], [4.86, 8.65, 9.17], [2.41, 5.75, 9.26], [2.44, 2.77, 9.84], [4.85, 4.87, 10.87], [0.01, 1.83, 11.49], [2.43, 9.98, 11.41], [2.43, 6.97, 12.03], [0.0, 9.14, 13.13], [0.0, 6.1, 13.67], [2.43, 3.31, 13.74], [2.43, 0.27, 14.27], [4.89, 2.43, 15.46], [4.9, 10.29, 16.0], [2.38, 8.02, 16.83], [2.48, 4.15, 16.87], [4.86, 5.99, 16.77], [0.41, 3.79, 19.63], [2.88, 1.18, 17.84], [2.29, 9.27, 19.56], [0.33, 0.65, 19.65], [4.69, 7.19, 19.68], [2.06, 3.48, 33.23], [2.88, 2.1, 30.94], [1.26, 4.86, 28.69], [2.08, 3.47, 26.44], [2.9, 2.12, 24.16], [1.32, 2.14, 21.78], [2.06, 6.24, 33.23], [2.88, 4.86, 30.94], [1.26, 7.61, 28.69], [2.09, 6.24, 26.45], [2.92, 4.86, 24.21], [1.34, 4.9, 21.9], [4.5, 4.86, 33.23], [0.44, 3.48, 30.94], [3.69, 6.24, 28.69], [4.52, 4.86, 26.46], [0.47, 3.49, 24.19], [3.72, 3.5, 21.85], [2.06, 8.99, 33.23], [2.88, 7.61, 30.94], [1.26, 10.37, 28.69], [2.08, 9.0, 26.43], [2.92, 7.63, 24.19], [1.39, 7.63, 21.85], [4.5, 7.62, 33.23], [0.44, 6.24, 30.94], [3.69, 8.99, 28.69], [4.52, 7.63, 26.45], [0.5, 6.25, 24.2], [3.72, 6.21, 21.96], [2.06, 0.73, 33.23], [2.88, 10.37, 30.94], [1.26, 2.1, 28.69], [2.07, 0.73, 26.42], [2.93, 10.37, 24.15], [1.33, 10.4, 21.82], [4.5, 10.37, 33.23], [0.44, 8.99, 30.94], [3.69, 0.73, 28.69], [4.51, 10.37, 26.43], [0.48, 9.01, 24.16], [3.81, 9.03, 21.79], [4.5, 2.11, 33.23], [0.44, 0.73, 30.94], [3.69, 3.48, 28.69], [4.51, 2.1, 26.44], [0.49, 0.74, 24.15], [3.71, 0.77, 21.89]], "largest_force_eV_per_A": 0.045}, "notes_on_the_results": {"warnings": ["The joined cell has rearranged, moving an atom of Bi in InBi by 1.5 Å, and another search could end elsewhere.", "The calculated cell of InBi differs in shape from its measured one by over 5%, so the fit and the strains may not be the real crystal's."]}, "run_times": ["structure search with the learned potential PET-MAD and D3 (72 atoms): 99 s on 16 vCPUs (AMD EPYC).", "r²SCAN+rVV10 relaxation of a slab in our DFT code, 3 runs (24 to 72 atoms): 33 to 172 s each on 16 vCPUs (AMD EPYC, Intel Xeon).", "r²SCAN+rVV10 single point of a slab in our DFT code, 3 runs (24 to 72 atoms): 82 to 335 s each on 16 vCPUs (AMD EPYC, Intel Xeon)."]}